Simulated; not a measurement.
{"material": "amorphous SiO₂/largely crystalline HfO₂ with an oxide layer of 75% Nb and 25% Lu", "family": "dipole layers between amorphous silica and largely crystalline hafnia", "design": {"dopant": "Lu", "codopant": "Nb", "share": 75}, "added_cations_1e14_per_cm2": {"Lu": 1.81, "Nb": 5.44}, "method": "Learned potentials made this structure. NEP89 quenched the two films, and PET-MAD relaxed them, and then, with every mass set to 25 u, melted the middle of the stack at 5000 K, held it at 3200 K for 4.5 ps, cooled it to 1400 K in 9 ps and then to 100 K, and relaxed it. r²SCAN at 500 eV (PAW, Γ point, dipole correction) then relaxed it for up to 12 steps, towards 0.12 eV/Å. Atoms tagged 0 stayed where the potentials put them, and those tagged 2 moved as one body. The undoped stacks' and crystalline oxides' values were calculated beforehand in the DFT code, with the same PAW files. A threshold shift is the vacuum step of a blank, which is the same stack with a layer of HfO₂, less this stack's.", "check_against_measurements": "This method missed its check: for six elements, differences between mean shifts were 0.32 V off, where 0.25 was allowed and predicting no change gives 0.44. That supports a large change's direction, and not its size. The other quantities are unchecked. No measured shift was compared for Lu. No measured shift was compared for Nb.", "limits": "There is no silicon channel, gate metal or fixed charge, and the layer was put at the interface by hand. The potentials have no explicit long-range electrostatics. PET-MAD's energies favour large dipoles more than r²SCAN's do, so it probably exaggerates differences between layers. The slab's free faces can set its gap. The melt's height is fixed by an assumed volume for each oxide, which the added thickness mostly repeats.", "note": "This is one small glass. Its step scatters from glass to glass by 0.6 to 1.2 V, depending on the layer, so only the mean of many is a prediction. A state's shares are as the DFT code divides it among the atoms, and another division would give other shares.", "zero_of_the_shifts": "The blank only adds HfO₂ to HfO₂, which should shift nothing, yet its vacuum step lies 0.26 ± 0.05 V from that of the stack with no layer, for an unknown cause. So the zero of these shifts is unsure by about that much, and those from the blank were mostly more negative than the measured ones. This layer's mean shift is negative from the blank and positive from the stack with no layer, so the calculation doesn't show which way it moves a threshold.", "threshold_shift_of_all_cells_V": {"mean": -0.07, "standard_error": 0.066, "cells": 128, "mean_from_the_stack_with_no_layer": 0.194}, "r2SCAN": {"vacuum_step_hafnia_less_silica_eV": -1.103, "slab_gap_eV": 3.908, "highest_filled_state_shares": {"Si": 0.04, "O": 0.96, "Hf": 0.0, "Nb": 0.0, "Lu": 0.0}, "lowest_empty_state_shares": {"Si": 0.0, "O": 0.31, "Hf": 0.07, "Nb": 0.62, "Lu": 0.01}, "threshold_shift_V": -0.437, "largest_force_left_eV_per_angstrom": 0.501, "dopants": {"Lu": {"effective_coordination_number": 4.03, "oxygen_bond_angstrom": 2.135, "share_of_its_oxygens_on_Si": 0.62, "share_of_its_oxygens_on_Hf": 0.25}, "Nb": {"effective_coordination_number": 4.45, "oxygen_bond_angstrom": 1.911, "share_of_its_oxygens_on_Si": 0.11, "share_of_its_oxygens_on_Hf": 0.78}}, "Si_O_Si_bridges": 44, "oxygens_on_one_Si": 8, "O_O_bonds": 0}, "structure_from_the_learned_potentials": {"cell_angstrom": [10.5, 10.5, 30.0], "elements": "Si O Si O O O O Si Si Si O Si Si O O O O O Si O O O Si Si O O Si O O Si Si O Si O O O O O Si O O Si O O O O O Si Si O O O O Si Si O O O O O O Si Si O O O O Si O Si O O O Hf Hf O Hf Hf O Hf Hf O O O O O O O O O Hf Hf Hf O O O O O O O Hf Hf Hf Hf O O O O Hf O O O Hf O O Hf O O O O O Hf O O O O O Hf O O O O Hf O Hf Hf Hf Hf O O O O O Hf O O Nb O O O Lu Nb Nb O O O O O O Lu Nb O O O O O O O Nb Nb", "tags": "11111001000011011001110101010110000100111000010100101100000111001011101122211121121121111122211112121112121211111212221211212212111211111211122111111111111111111111111111", "positions_angstrom": [[6.088, 6.2, 9.613], [6.476, 9.861, 14.137], [2.107, 3.991, 10.896], [0.953, 2.8, 18.631], [7.212, 0.38, 9.876], [4.228, 0.771, 6.105], [3.615, 0.023, 8.459], [0.206, 6.102, 10.206], [8.544, 1.323, 6.221], [1.654, 8.799, 6.725], [7.317, 7.693, 6.202], [6.32, 3.353, 6.257], [8.208, 6.486, 11.809], [7.701, 3.175, 9.883], [10.498, 6.438, 8.646], [6.883, 6.77, 10.902], [9.886, 4.626, 10.076], [3.289, 8.769, 6.556], [4.272, 9.977, 7.074], [9.634, 6.947, 11.131], [0.519, 0.664, 12.35], [3.074, 5.966, 13.368], [1.027, 1.058, 5.936], [6.19, 3.137, 9.295], [3.034, 5.487, 8.122], [5.282, 2.06, 10.11], [7.544, 6.204, 6.845], [1.822, 6.768, 10.163], [8.376, 9.32, 8.085], [5.886, 0.684, 10.74], [8.788, 3.815, 10.896], [3.107, 3.1, 7.231], [0.102, 6.146, 7.066], [7.594, 2.522, 5.672], [7.888, 10.376, 5.805], [9.4, 2.51, 11.639], [9.104, 5.886, 6.538], [1.35, 9.315, 8.267], [2.031, 1.039, 11.742], [9.69, 0.257, 10.132], [3.656, 2.94, 18.103], [2.081, 4.222, 7.766], [1.308, 1.248, 7.542], [0.946, 4.78, 6.759], [2.177, 1.953, 5.158], [2.253, 2.647, 11.778], [8.712, 1.345, 7.865], [7.269, 0.64, 13.491], [7.343, 9.203, 6.805], [6.665, 4.953, 6.264], [2.867, 0.101, 12.734], [1.139, 9.95, 5.678], [7.211, 3.987, 17.052], [3.224, 6.095, 9.633], [8.544, 0.18, 8.989], [5.803, 9.532, 7.197], [6.145, 2.661, 7.735], [0.892, 7.412, 6.417], [7.179, 6.339, 8.424], [8.203, 4.854, 12.004], [1.623, 3.721, 9.327], [9.577, 0.922, 11.613], [2.012, 0.276, 8.653], [4.918, 3.121, 5.42], [3.444, 4.857, 10.705], [10.025, 1.533, 5.576], [1.894, 0.68, 10.186], [1.501, 6.078, 13.146], [5.681, 4.634, 9.533], [3.613, 2.255, 5.931], [4.622, 6.946, 9.597], [1.101, 5.083, 11.778], [2.066, 9.514, 22.993], [9.072, 7.843, 24.123], [0.332, 5.406, 22.515], [2.108, 5.561, 19.03], [9.064, 2.464, 21.87], [4.278, 6.058, 14.972], [9.081, 4.417, 23.021], [4.108, 4.853, 18.857], [5.606, 7.624, 20.301], [7.322, 6.598, 24.251], [0.001, 5.125, 17.183], [7.353, 0.949, 21.738], [5.57, 1.451, 23.698], [9.489, 2.349, 16.608], [7.295, 8.801, 20.73], [2.59, 8.396, 18.605], [2.554, 2.312, 15.804], [3.657, 0.14, 17.682], [3.813, 0.116, 23.53], [7.314, 0.115, 23.542], [5.569, 7.852, 24.117], [5.604, 6.462, 18.639], [3.775, 3.518, 21.321], [7.634, 1.782, 14.551], [5.918, 4.103, 19.466], [3.824, 9.038, 24.833], [0.42, 8.685, 20.417], [9.072, 1.447, 23.714], [0.15, 0.099, 19.733], [5.615, 10.15, 16.954], [3.96, 0.005, 19.807], [3.832, 5.41, 22.513], [3.888, 8.726, 20.728], [2.071, 1.451, 23.695], [7.312, 6.17, 20.615], [2.061, 6.944, 22.317], [9.325, 9.036, 16.879], [3.707, 1.011, 21.718], [0.474, 0.088, 17.735], [0.192, 6.138, 20.542], [2.085, 2.483, 21.945], [5.582, 4.424, 23.01], [0.657, 5.333, 14.355], [0.311, 0.113, 23.54], [5.562, 6.943, 22.311], [3.822, 6.596, 24.254], [5.69, 9.48, 18.873], [0.318, 9.033, 24.842], [8.782, 4.231, 19.355], [7.344, 0.185, 19.782], [7.311, 9.036, 24.842], [3.922, 6.146, 20.586], [2.081, 4.421, 23.012], [0.322, 6.592, 24.26], [7.336, 3.429, 21.601], [7.337, 5.408, 22.513], [0.374, 3.555, 21.275], [8.958, 9.45, 18.967], [8.503, 6.812, 18.513], [5.571, 9.516, 22.981], [1.961, 1.483, 17.594], [2.112, 0.813, 19.688], [0.282, 4.517, 19.115], [8.981, 7.653, 20.26], [5.567, 2.492, 21.823], [2.068, 7.846, 24.122], [5.566, 1.273, 20.042], [2.457, 6.869, 15.841], [0.418, 1.022, 21.72], [9.075, 6.94, 22.315], [9.066, 9.51, 22.996], [2.073, 7.313, 20.222], [4.592, 4.087, 14.621], [5.225, 7.639, 13.822], [6.984, 7.728, 14.769], [6.173, 1.086, 12.345], [8.006, 7.295, 13.193], [5.412, 1.594, 16.143], [0.752, 9.598, 13.941], [4.188, 3.076, 16.15], [7.787, 2.265, 16.45], [6.357, 6.24, 15.52], [8.561, 0.156, 12.603], [4.523, 8.539, 16.253], [0.986, 7.616, 13.265], [9.08, 7.18, 15.652], [7.247, 8.869, 16.388], [4.698, 9.51, 12.871], [2.672, 8.586, 16.731], [0.586, 7.998, 16.935], [4.152, 5.038, 16.843], [2.107, 9.86, 15.517], [9.057, 1.361, 20.015], [5.023, 9.86, 10.896], [9.661, 9.913, 15.215], [7.332, 0.785, 17.679], [0.249, 6.353, 15.906], [7.302, 5.147, 18.681]]}, "structure_after_r2SCAN": {"cell_angstrom": [10.5, 10.5, 30.0], "elements": "Si O Si O O O O Si Si Si O Si Si O O O O O Si O O O Si Si O O Si O O Si Si O Si O O O O O Si O O Si O O O O O Si Si O O O O Si Si O O O O O O Si Si O O O O Si O Si O O O Hf Hf O Hf Hf O Hf Hf O O O O O O O O O Hf Hf Hf O O O O O O O Hf Hf Hf Hf O O O O Hf O O O Hf O O Hf O O O O O Hf O O O O O Hf O O O O Hf O Hf Hf Hf Hf O O O O O Hf O O Nb O O O Lu Nb Nb O O O O O O Lu Nb O O O O O O O Nb Nb", "tags": "11111001000011011001110101010110000100111000010100101100000111001011101122211121121121111122211112121112121211111212221211212212111211111211122111111111111111111111111111", "positions_angstrom": [[6.127, 6.16, 9.635], [6.323, 9.473, 13.7], [2.169, 3.883, 10.843], [1.106, 2.32, 18.639], [7.197, 0.344, 9.851], [4.228, 0.771, 6.105], [3.615, 0.023, 8.459], [0.243, 6.005, 10.192], [8.544, 1.323, 6.221], [1.654, 8.799, 6.725], [7.317, 7.693, 6.202], [6.32, 3.353, 6.257], [8.277, 6.342, 11.807], [7.718, 3.096, 9.865], [10.498, 6.438, 8.646], [6.949, 6.702, 10.92], [9.895, 4.541, 10.031], [3.289, 8.769, 6.556], [4.272, 9.977, 7.074], [9.706, 6.838, 11.176], [0.542, 0.56, 12.359], [3.152, 5.383, 13.348], [1.027, 1.058, 5.936], [6.202, 3.098, 9.302], [3.034, 5.487, 8.122], [5.276, 2.032, 10.108], [7.544, 6.204, 6.845], [1.854, 6.693, 10.143], [8.376, 9.32, 8.085], [5.925, 0.696, 10.781], [8.829, 3.692, 10.868], [3.107, 3.1, 7.231], [0.102, 6.146, 7.066], [7.594, 2.522, 5.672], [7.888, 10.376, 5.805], [9.41, 2.378, 11.633], [9.104, 5.886, 6.538], [1.35, 9.315, 8.267], [2.046, 0.966, 11.746], [9.717, 0.206, 10.097], [3.754, 2.241, 18.047], [2.081, 4.222, 7.766], [1.308, 1.248, 7.542], [0.946, 4.78, 6.759], [2.177, 1.953, 5.158], [2.305, 2.564, 11.77], [8.712, 1.345, 7.865], [7.232, 0.275, 13.342], [7.343, 9.203, 6.805], [6.665, 4.953, 6.264], [2.876, -0.022, 12.709], [1.139, 9.95, 5.678], [7.229, 3.266, 17.007], [3.258, 6.038, 9.634], [8.544, 0.18, 8.989], [5.803, 9.532, 7.197], [6.145, 2.661, 7.735], [0.892, 7.412, 6.417], [7.179, 6.339, 8.424], [8.241, 4.72, 11.983], [1.647, 3.655, 9.294], [9.591, 0.783, 11.614], [2.012, 0.276, 8.653], [4.918, 3.121, 5.42], [3.497, 4.765, 10.654], [10.025, 1.533, 5.576], [1.889, 0.642, 10.19], [1.718, 5.947, 12.987], [5.719, 4.607, 9.538], [3.613, 2.255, 5.931], [4.652, 6.906, 9.664], [1.161, 4.977, 11.671], [2.158, 8.48, 22.987], [9.164, 6.809, 24.118], [0.425, 4.372, 22.509], [2.191, 5.007, 18.851], [9.168, 1.468, 21.902], [4.345, 5.437, 14.954], [9.174, 3.383, 23.015], [4.163, 4.116, 18.766], [5.726, 6.684, 20.355], [7.415, 5.564, 24.246], [0.213, 4.418, 16.85], [7.406, -0.08, 21.732], [5.662, 0.417, 23.692], [9.556, 1.64, 16.666], [7.411, 7.826, 20.671], [2.691, 7.883, 18.709], [2.603, 1.641, 15.813], [3.694, -0.547, 17.669], [3.905, -0.919, 23.525], [7.406, -0.919, 23.536], [5.662, 6.817, 24.111], [5.745, 5.625, 18.644], [3.875, 2.473, 21.375], [7.682, 1.121, 14.615], [5.938, 3.235, 19.433], [3.917, 8.003, 24.828], [0.524, 7.739, 20.423], [9.165, 0.413, 23.708], [0.253, -0.822, 19.738], [5.665, 9.532, 17.021], [3.979, -0.949, 19.793], [3.925, 4.376, 22.508], [3.994, 7.751, 20.762], [2.164, 0.417, 23.69], [7.416, 5.202, 20.618], [2.153, 5.91, 22.311], [9.475, 8.614, 16.76], [3.814, -0.068, 21.708], [0.551, -0.514, 17.752], [0.317, 5.147, 20.561], [2.166, 1.445, 21.914], [5.675, 3.389, 23.005], [0.615, 5.466, 14.096], [0.404, -0.921, 23.535], [5.655, 5.909, 22.305], [3.914, 5.562, 24.248], [5.746, 8.624, 18.842], [0.41, 7.999, 24.836], [8.87, 3.173, 19.282], [7.433, -0.754, 19.776], [7.404, 8.002, 24.836], [3.99, 5.16, 20.584], [2.174, 3.387, 23.006], [0.415, 5.558, 24.254], [7.424, 2.417, 21.569], [7.43, 4.373, 22.507], [0.437, 2.467, 21.434], [9.086, 8.53, 18.926], [8.928, 5.658, 18.617], [5.663, 8.482, 22.976], [2.035, 0.918, 17.686], [2.182, 0.157, 19.738], [0.221, 3.988, 18.812], [9.142, 6.695, 20.284], [5.659, 1.461, 21.84], [2.161, 6.812, 24.116], [5.63, 0.337, 20.006], [2.558, 6.327, 15.849], [0.498, -0.072, 21.713], [9.167, 5.906, 22.31], [9.158, 8.476, 22.99], [2.224, 6.488, 20.25], [4.629, 3.452, 14.561], [5.142, 7.145, 13.723], [6.824, 7.333, 14.648], [6.398, 1.167, 12.281], [8.07, 7.064, 13.238], [5.505, 0.952, 16.183], [0.978, 9.363, 13.817], [4.251, 2.413, 16.07], [7.851, 1.539, 16.485], [6.389, 5.752, 15.392], [8.598, -0.121, 12.502], [4.641, 7.932, 16.231], [1.695, 7.565, 12.902], [9.2, 6.754, 15.815], [7.292, 8.508, 16.126], [4.456, 8.989, 12.665], [2.772, 8.07, 16.766], [0.738, 7.514, 16.975], [4.198, 4.363, 16.769], [2.271, 9.267, 15.463], [9.158, 0.389, 20.036], [5.039, 9.897, 10.966], [9.897, 9.44, 15.101], [7.461, 0.028, 17.724], [0.378, 5.934, 15.884], [7.397, 4.172, 18.756]]}, "run_times": ["melt and quench of 2 cells with the learned potential PET-MAD, 64 runs (170 atoms): 2,197 to 5,024 s each on 4 vCPUs (AMD EPYC, Intel Xeon).", "r²SCAN relaxation, 128 runs (170 atoms): 110 to 1,292 s each on 16 vCPUs (AMD EPYC, Intel Xeon).", "HSE06 single point, 4 runs (170 atoms): 473 to 808 s each on 16 vCPUs (AMD EPYC, Intel Xeon)."]}